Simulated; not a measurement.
{"material": "amorphous Al₅₅Zr₂₉Si₁₆ oxynitride with 22% N", "family": "amorphous high-κ oxides", "design": {"base": "Al", "second": "Si", "second_percent": 16, "third": "Zr", "third_percent": 29, "fourth": null, "fourth_percent": 0, "nitrogen": 22}, "nominal_atomic_percent": {"Al": 21.53, "N": 13.39, "O": 47.46, "Si": 6.26, "Zr": 11.35}, "method": "The learned potential PET-MAD-S 1.6 cooled 6 melts of about 97 atoms (starting temperature 3700 to 4300 K) at 81 to 94 K/ps, with its pressure corrected to DFT's, to 45% of their starting temperature, and then to 300 K in a few ps. r²SCAN+rVV10 then relaxed each glass's atoms and volume at 0 K. Springs kept the hot anions from pairing. So fast a quench leaves more disorder than a real glass has, and the composition may really crystallise or unmix. VASP then calculated the cells in r²SCAN+rVV10 at one k-point, without spin. A cell counts as relaxed if no force is over 0.15 eV/Å. A learned potential proposes how the ions follow a strain or a field, and directions in which it slides are pinned. That can leave one cell's modulus a fifth too high. The moduli are Voigt's averages, an upper bound. Neighbours are counted within 1.32 times the cation's usual distance to its three nearest anions, and their means are over the cations. The mean bond length averages each kind of bond's median. The formation energy is from the elements' crystals and molecules, whose runs had their own cutoff and k-meshes, with no correction. The electrons' responses are plain r²SCAN's. The spectrum is of independent electrons on a finer mesh, with the empty bands raised by HSE06's shift. Tauc's line is fitted where α is 30,000 to 200,000 per cm, and no gap is given where it ends well below the cells' lowest transitions. The index is at 633 nm, from ε∞ in a finite field, with that spectrum's dispersion.", "check_against_measurements": {"summary": "Against measurements on dense films and bulk glasses of oxides and oxynitrides, this method's mean error, and its root-mean-square error in a change, were: density 1% low and 5% (45 cases); Young's modulus 18% low and 21% (29 cases); index 1% high and 3% (34 cases); dielectric constant κ 3% low and 37% (76 cases); Tauc gap 13% low and 23% (31 cases, and 1 with no value). Over amorphous materials of all sorts, they were 1% high and 2% for 50 bond lengths, and 1% high and 13% for 53 coordination numbers. No formation energy or thermal conductivity was compared.", "properties": {"density": {"bar": "met", "least_change_taken_as_resolved": "12%"}, "Young's modulus": {"bar": "missed, with an error in a change of 21% (23% among films), against a bar of 11% and 64% for predicting no change", "least_change_taken_as_resolved": "26%"}, "refractive index": {"bar": "missed, with an error in a change of 4.1% among films, against a bar of 3.5% and 19% for predicting no change", "least_change_taken_as_resolved": "7%"}, "dielectric constant κ": {"bar": "missed, with an error in a change of 37% (45% among films), against a bar of 15% and 90% for predicting no change", "least_change_taken_as_resolved": "57%"}, "Tauc gap": {"bar": "missed, with an error in a change of 23%, against a bar of 9% and 39% for predicting no change", "least_change_taken_as_resolved": "26%"}, "mean bond length": {"bar": "missed, with an error in a change of 2.7% among films, against a bar of 2% and 22% for predicting no change", "least_change_taken_as_resolved": "4%"}, "mean coordination number": {"bar": "missed, with an error in a change of 13% (15% among films), against a bar of 10% and 69% for predicting no change", "least_change_taken_as_resolved": "17%"}}}, "density_g_per_cm3": {"mean": 3.897, "standard_error": 0.035, "cells": 6}, "youngs_modulus_gpa": {"mean": 148.916, "standard_error": 4.251, "cells": 6}, "refractive_index": {"mean": 1.953, "standard_error": 0.012, "cells": 4}, "static_dielectric_constant": {"mean": 13.866, "standard_error": 1.015, "cells": 4}, "tauc_gap_ev": {"mean": 4.346, "standard_error": 0.079, "cells": 4}, "mean_coordination": {"mean": 4.925, "standard_error": 0.025, "cells": 6}, "mean_bond_length_angstrom": {"mean": 1.928, "standard_error": 0.003, "cells": 6}, "formation_energy_ev_per_atom": {"mean": -2.836, "standard_error": 0.003, "cells": 6}, "reuss_lower_bound_on_youngs_modulus_gpa": 135.156, "neighbours": {"Al": {"N": {"number": 1.04, "median_distance_angstrom": 1.876}, "O": {"number": 3.46, "median_distance_angstrom": 1.809}}, "N": {"Al": {"number": 1.679, "median_distance_angstrom": 1.876}, "Si": {"number": 0.718, "median_distance_angstrom": 1.714}, "Zr": {"number": 1.308, "median_distance_angstrom": 2.19}}, "O": {"Al": {"number": 1.58, "median_distance_angstrom": 1.809}, "Si": {"number": 0.319, "median_distance_angstrom": 1.653}, "Zr": {"number": 1.123, "median_distance_angstrom": 2.147}}, "Si": {"N": {"number": 1.556, "median_distance_angstrom": 1.714}, "O": {"number": 2.444, "median_distance_angstrom": 1.653}}, "Zr": {"N": {"number": 1.545, "median_distance_angstrom": 2.19}, "O": {"number": 4.697, "median_distance_angstrom": 2.147}}}, "spectrum": {"note": "Near and below the gap it includes the defect states that so fast a quench leaves.", "photon_energy_ev": [3.3, 3.8, 4.3, 4.8, 5.3, 5.8, 6.3, 6.8, 7.3], "epsilon_2": [0.0, 0.0, 0.012, 0.151, 0.684, 1.214, 1.918, 2.53, 3.013]}, "notes_on_the_results": {"remarks": ["HSE06's highest filled and lowest empty levels at Γ, which may be a defect's, lie 4.33, 4.30, 4.15, 4.68 eV apart in the cells. It puts the six levels on each side of the gap 1.02 eV further apart, on average, than r²SCAN does.", "Tauc's line is fitted to the cells' mean r²SCAN spectrum of independent electrons, raised by that much, where α is 30,000 to 200,000 cm⁻¹. α first reaches 10,000 cm⁻¹ at 4.75 eV and 100,000 cm⁻¹ at 5.45 eV.", "The cells' own indices are 1.917, 1.966, 1.967, 1.961, and those cells' mean density is 3.890 g/cm³."]}, "run_times": ["melt and quench on the learned potential PET-MAD-S 1.6 (with VASP's single points, to correct its pressure), 6 runs (97 atoms): 2,854 to 3,010 s each on 4 vCPUs (Intel Xeon).", "r²SCAN+rVV10 relaxation in VASP, 6 runs (97 atoms): 163 to 582 s each on 16 vCPUs (AMD EPYC, Intel Xeon).", "r²SCAN response to a field in VASP, 4 runs (97 atoms): 814 to 1,372 s each on 16 vCPUs (AMD EPYC, Intel Xeon).", "r²SCAN+rVV10 force constants in VASP, 4 runs (97 atoms): 406 to 808 s each on 16 vCPUs (AMD EPYC).", "r²SCAN+rVV10 elastic constants in VASP, 6 runs (97 atoms): 509 to 1,161 s each on 16 vCPUs (AMD EPYC, Intel Xeon).", "HSE06 levels in VASP, 4 runs (97 atoms): 140 to 175 s each on 16 vCPUs (AMD EPYC, Intel Xeon).", "r²SCAN optical spectrum in VASP, 4 runs (97 atoms): 318 to 655 s each on 16 vCPUs (AMD EPYC, Intel Xeon)."]}